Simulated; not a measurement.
{"material": "amorphous Al₄₈Si₃₆P₁₆ oxide", "nominal_atomic_percent": {"Al": 16.9, "O": 64.79, "P": 5.63, "Si": 12.68}, "how_its_cells_were_made": "The learned potential PET-MAD-S 1.6 cooled 6 melts of about 98 atoms (starting temperature 3600 to 4100 K) at 79 to 91 K/ps, with its pressure corrected to DFT's, to 45% of their starting temperature, and then to 300 K in a few ps. VASP, in r²SCAN+rVV10 without spin, then relaxed each glass's atoms and volume at 0 K. Springs kept the hot anions from pairing. So fast a quench leaves more disorder than a real glass has, and the composition may really crystallise or unmix.", "cell": "Number 4 of 6. One cell's values scatter about the glass's.", "atoms_in_the_cell": {"Al": 16, "O": 63, "P": 6, "Si": 12}, "structure": {"method": "A learned potential's quench, last relaxed in r²SCAN+rVV10 by our DFT code.", "cubic_cell_side_angstrom": 10.946, "positions_angstrom": {"Al": [[8.81, 7.13, 3.45], [8.2, 10.91, 5.61], [5.08, 6.04, 2.03], [3.8, 7.23, 4.1], [0.77, 8.52, 4.32], [4.36, 4.04, 4.51], [9.78, 4.31, 10.27], [1.65, 4.82, 8.61], [5.8, 3.8, 7.51], [8.6, 10.28, 9.38], [1.43, 7.96, 1.26], [10.11, 4.65, 7.15], [1.47, 6.77, 6.35], [2.16, 10.59, 3.09], [3.55, 2.35, 7.17], [2.95, 10.22, 10.2]], "O": [[3.04, 9.18, 6.73], [9.12, 9.83, 6.57], [9.62, 10.45, 10.77], [2.81, 4.4, 9.8], [6.94, 10.05, 4.78], [6.07, 3.81, 3.94], [0.35, 8.18, 6.36], [2.17, 7.39, 4.78], [4.67, 2.46, 8.54], [5.08, 8.3, 4.75], [0.73, 10.57, 7.14], [0.89, 3.91, 3.01], [4.51, 5.68, 3.66], [3.83, 9.29, 9.03], [9.17, 6.04, 6.93], [10.12, 9.24, 8.74], [3.82, 10.28, 2.62], [4.23, 7.66, 2.35], [6.85, 4.83, 6.26], [9.68, 3.01, 6.68], [2.12, 3.48, 7.41], [7.23, 7.83, 5.87], [1.54, 1.22, 2.82], [1.69, 10.16, 4.79], [8.58, 3.37, 4.54], [2.93, 4.89, 5.36], [1.33, 9.04, 2.66], [6.67, 5.75, 1.54], [9.57, 1.05, 4.94], [10.81, 4.52, 8.77], [0.29, 8.26, 0.03], [6.54, 1.71, 10.23], [8.05, 5.88, 4.58], [2.46, 3.84, 1.19], [3.01, 0.84, 6.63], [1.97, 6.35, 7.92], [9.17, 6.31, 2.0], [5.54, 9.24, 0.72], [8.28, 0.9, 8.65], [4.58, 3.15, 0.11], [2.93, 8.94, 0.56], [4.16, 5.54, 0.62], [7.25, 3.21, 8.34], [5.6, 7.3, 9.87], [7.6, 1.61, 6.09], [5.13, 5.24, 8.41], [1.28, 10.51, 9.97], [7.08, 9.51, 9.5], [5.44, 9.97, 7.16], [10.11, 8.03, 4.05], [7.04, 6.72, 7.96], [8.5, 5.43, 10.51], [4.68, 7.53, 7.54], [0.04, 4.38, 0.52], [3.42, 2.92, 3.57], [1.52, 6.29, 1.74], [3.98, 0.66, 10.42], [4.72, 3.26, 6.21], [7.75, 7.8, 0.39], [8.88, 2.77, 10.16], [7.22, 8.03, 3.38], [1.34, 2.66, 5.1], [0.52, 5.12, 6.08]], "P": [[8.91, 2.27, 5.58], [7.77, 2.17, 9.33], [4.34, 9.14, 7.61], [3.51, 4.26, 0.18], [5.62, 6.67, 8.47], [6.58, 8.57, 4.66]], "Si": [[1.09, 4.73, 1.64], [10.54, 9.4, 7.15], [2.12, 10.52, 6.33], [7.7, 6.34, 6.42], [10.91, 9.64, 10.25], [1.84, 2.64, 3.5], [6.54, 8.52, 10.6], [1.73, 4.01, 5.87], [8.05, 6.25, 0.85], [4.91, 1.89, 10.06], [7.31, 4.42, 4.65], [4.2, 9.11, 1.6]]}}, "density": {"method": "The volume that VASP's r²SCAN+rVV10 gave after the learned potential's quench.", "known_error": "It was 4% from the measured density (root mean square) in 45 oxide glasses and dense films.", "g_per_cm3": 2.48}, "thermal_conductivity": {"method": "Calculated by the harmonic theory of Allen and Feldman, in r²SCAN+rVV10 without spin, by our plane-wave PAW DFT code. That relaxed the cell's atoms again at its volume, to 0.003 eV/Å, and found its force constants by perturbation theory, at 500 eV and Γ. They were interpolated to 4×4×4 wavevectors, with the long-ranged forces of the Born charges. A mode's diffusivity sums its couplings to the others by the heat flux, and we gave that sum's delta function a Gaussian's standard deviation of 1.6 meV, which is four spacings of the lower half of the modes. The modes have Bose–Einstein statistics, and the structure is frozen at every temperature. Anharmonicity, the long free paths of sound waves, any electrons' heat and a film's interfaces are left out.", "known_error": "It usually reads low, and it failed its check on films. For about 55 bulk oxide glasses at room temperature, it gave a median 0.8 of the measured value, and 0.65 to 1.1 for eight in ten. About a quarter of those were measured as diffusivities, which we multiplied by our own heat capacities. For 19 oxide and nitride films the median was 0.8 too, but that range was 0.5 to 1.6, and it predicted the changes between one laboratory's films no better than assuming none. In–Zn and In–Ga–Zn oxides read 0.45 to 0.75, and no oxide of Hf or Zr could be checked. Other temperatures are nearly unchecked, and the cold values can be much lower still, as Si₃N₄'s was at 100 K.", "at_300_k_w_per_m_k": 0.865, "along_x_y_and_z_at_300_k_w_per_m_k": [0.933, 0.89, 0.773], "by_temperature_w_per_m_k": {"100 K": 0.41, "150 K": 0.583, "200 K": 0.706, "250 K": 0.797, "300 K": 0.865, "400 K": 0.959, "500 K": 1.02, "600 K": 1.05}}, "dielectric_response": {"method": "Perturbation theory in r²SCAN+rVV10 by our DFT code, on a shifted 2×2×2 mesh, with the ions' part from the harmonic modes at Γ. One soft mode can dominate that part in a cell.", "known_error": "These weren't themselves checked against measurements. In 356 oxide cells both constants were a median 2% above those of a method in VASP, whose static constant erred by about 25% against measured oxides. That one was 1.6 to 1.8 times too high for five of nine films with much La or Zr, and only 0.4 to 0.6 of the four highest measured constants, those of Nb₂O₅, SrTa₂O₆, LaLuO₃ and a bismuth borate.", "electronic_dielectric_constant": 2.32, "static_dielectric_constant": 4.79, "mean_born_charges_e": {"Al": 2.72, "O": -1.61, "P": 3.45, "Si": 3.11}}, "run_times": ["r²SCAN+rVV10 relaxation, perturbation theory with a field and Allen–Feldman sums in our DFT code (97 atoms): 333 s on 16 vCPUs (AMD EPYC)."]}